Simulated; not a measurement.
{"formula": "Bi8Te3", "space_group": "R-3m", "property": "surface energy and work function", "of": {"face": "(0 0 0 1)", "terminations": ["Te, with Bi at 1.69 Å beneath it as cut", "Bi, with Bi at 1.63 Å, Bi at 4.11 Å, Bi at 5.75 Å and Bi at 8.23 Å beneath it as cut"]}, "method": {"name": "r²SCAN+rVV10 on a slab", "program": "dft", "known_error": "In our r²SCAN tests, work functions were 0.2 eV too low on average and up to 0.7 (37 faces of 16 crystals), and five elements' mean surface energies within 21% of measurement; compounds' are untested."}, "notes": ["The surface stress is rough: in our test on one face of a metal, it went from 0.8 to 1.9 N/m with the mesh and the thickness.", "Layers, chains or molecules can stay where the learned potential left them, with forces under the limit, so the outer atoms' moves are unsure.", "The cut breaks only long contacts, 17.3 Bi–Te (3.61 Å) per nm², for the two new faces together.", "The slab's two sides differ, so its energy and stress are their means, and any pair of numbers is in the order of the terminations.", "The slab is bare and stoichiometric. A learned potential (PET-OMat) chose its cut and starting positions, from which r²SCAN+rVV10 relaxed it, with its middle held. A reconstruction may have been missed, and no other thickness was tried.", "The values leave out spin–orbit coupling."], "caution": "The crystal's structure or ground state is in some doubt; see the notes after the results.", "structure": {"cell": {"a": 4.474, "c": 66.72}, "sites": [["Bi", "6c", 0, 0, 0.0928], ["Bi", "6c", 0, 0, 0.1789], ["Bi", "6c", 0, 0, 0.363], ["Bi", "6c", 0, 0, 0.4506], ["Te", "3a", 0, 0, 0], ["Te", "6c", 0, 0, 0.2784]], "relaxed_in": "r²SCAN+rVV10", "starting_structure": "a calculated one, made by putting other elements into a structure from the Materials Project or the Crystallography Open Database and relaxing it with the learned potential PET-OMat", "slab": {"atoms": 11, "thickness_A": 22.2, "surface_cell": {"a": 4.47, "b": 4.47, "gamma": 120.0}}}, "values": {"mean_surface_energy_J_per_m2": 0.23, "work_function_eV": [4.52, 4.11], "mean_tensile_surface_stress_averaged_over_directions_N_per_m": 0.6, "outer_atoms_move_out_from_slab_middle_A": [{"Te": -0.01}, {"Bi": 0.03}]}, "ground_state": {"method": "r²SCAN+rVV10", "program": "dft", "energy_above_hull_meV_per_atom": 6, "magnetic_order": "none"}, "notes_on_the_results": {"notes": ["The remaining notes are on the crystal's structure and ground state.", "The ground state's bands, in r²SCAN+rVV10, touch or overlap only slightly, and that functional can close a real gap."]}, "run_times": {"this_property": ["The learned potential PET-OMat, first guess at the structure, which DFT may not use (11 atoms): 15 s on 4 vCPUs (AMD EPYC).", "The learned potential PET-OMat, screening and relaxations of candidate slabs, 3 runs (at most 128 atoms): from 93 s (1 face) to 4.5 min (15 faces) on 16 vCPUs (AMD EPYC), summing to 8.8 min.", "r²SCAN+rVV10 relaxation in a fixed cell, 5 runs (cell with vacuum): from 17 s (11 atoms, 81 k-points, 5 steps) to 3.3 min (66 atoms, 10 k-points, 7 steps) on 16 vCPUs (AMD EPYC), summing to 8.7 min.", "r²SCAN+rVV10 single point, 8 runs: from 7 s (11 atoms, 169 k-points, cell with vacuum) to 2.5 min (66 atoms, 21 k-points, cell with vacuum) on 16 vCPUs (AMD EPYC), summing to 11 min.", "r²SCAN+rVV10 single point (11 atoms, 507 k-points): 41 s on 4 vCPUs (AMD EPYC 9R45).", "Together these used 7.6 vCPU-hours.", "These runs were for 5 cuts of its faces together."]}}